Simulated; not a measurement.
{"material": "amorphous Ga₇₁Al₂₁Zn₈ oxide", "family": "amorphous oxide semiconductors", "design": {"base": "Ga", "second": "Al", "second_percent": 21, "third": "Zn", "third_percent": 8, "fourth": null, "fourth_percent": 0}, "nominal_atomic_percent": {"Al": 8.54, "Ga": 28.86, "O": 59.35, "Zn": 3.25}, "method": "One cell of this glass, which learned potentials quenched from the melt and DFT then relaxed. One cell's values scatter about the glass's. Springs kept the hot anions from pairing. So fast a quench leaves more disorder than a real glass has, and the composition may really crystallise or unmix. VASP then calculated the cells in r²SCAN+rVV10 at one k-point, without spin. A cell counts as relaxed if no force is over 0.15 eV/Å. A learned potential proposes how the ions follow a strain or a field, and directions in which it slides are pinned. That can leave one cell's modulus a fifth too high. The moduli are Voigt's averages, an upper bound. Neighbours are counted within 1.32 times the cation's usual distance to its three nearest anions, and their means are over the cations. The mean bond length averages each kind of bond's median. The formation energy is from the elements' crystals and molecules, whose runs had their own cutoff and k-meshes, with no correction. The electrons' responses are plain r²SCAN's. The spectrum is of independent electrons on a finer mesh, with the empty bands raised by HSE06's shift. Tauc's line is fitted where α is 30,000 to 200,000 per cm, and no gap is given where it ends well below the cells' lowest transitions. The index is at 633 nm, from ε∞ in a finite field, with that spectrum's dispersion.", "check_against_measurements": {"summary": "Against measurements on dense films and bulk glasses of oxides and oxynitrides, this method's mean error, and its root-mean-square error in a change, were: density 1% low and 5% (45 cases); Young's modulus 18% low and 21% (29 cases); index 1% high and 3% (34 cases); dielectric constant κ 3% low and 37% (76 cases); Tauc gap 13% low and 23% (31 cases, and 1 with no value). Over amorphous materials of all sorts, they were 1% high and 2% for 50 bond lengths, and 1% high and 13% for 53 coordination numbers. No formation energy or thermal conductivity was compared.", "properties": {"density": {"bar": "met", "least_change_taken_as_resolved": "12%"}, "Young's modulus": {"bar": "missed, with an error in a change of 21% (23% among films), against a bar of 11% and 64% for predicting no change", "least_change_taken_as_resolved": "26%"}, "refractive index": {"bar": "missed, with an error in a change of 4.1% among films, against a bar of 3.5% and 19% for predicting no change", "least_change_taken_as_resolved": "7%"}, "dielectric constant κ": {"bar": "missed, with an error in a change of 37% (45% among films), against a bar of 15% and 90% for predicting no change", "least_change_taken_as_resolved": "57%"}, "mean bond length": {"bar": "missed, with an error in a change of 2.7% among films, against a bar of 2% and 22% for predicting no change", "least_change_taken_as_resolved": "4%"}, "mean coordination number": {"bar": "missed, with an error in a change of 13% (15% among films), against a bar of 10% and 69% for predicting no change", "least_change_taken_as_resolved": "17%"}}}, "atoms_in_the_cell": {"Al": 9, "Ga": 29, "O": 60, "Zn": 3}, "density_g_per_cm3": 4.893, "youngs_modulus_gpa": 121.311, "mean_coordination": 4.634, "mean_bond_length_angstrom": 1.884, "formation_energy_ev_per_atom": -2.232, "static_dielectric_constant": 10.634, "refractive_index": 1.853, "bulk_modulus_gpa": 106.802, "shear_modulus_gpa": 46.278, "electronic_dielectric_constant": 3.343, "hse06_gap_between_levels_at_gamma_ev": 3.581, "failures": [], "structure_from_the_learned_potential": {"cubic_cell_side_angstrom": 10.564, "positions_angstrom": {"Al": [[7.342, 2.815, 3.132], [7.894, 6.254, 9.751], [2.69, 2.678, 8.534], [10.06, 2.383, 8.493], [7.574, 0.329, 8.341], [9.783, 9.567, 2.743], [3.405, 6.138, 0.389], [8.879, 4.86, 4.794], [6.459, 0.197, 4.475]], "Ga": [[8.412, 2.462, 6.228], [4.235, 4.066, 2.916], [6.521, 3.637, 0.727], [3.856, 4.712, 6.36], [1.826, 0.056, 8.403], [3.141, 6.689, 4.416], [5.127, 7.645, 8.523], [4.837, 1.149, 9.604], [8.646, 9.661, 5.569], [9.946, 5.385, 7.4], [1.311, 2.718, 5.704], [9.034, 6.427, 2.011], [9.958, 2.474, 1.236], [4.525, 10.346, 7.039], [0.784, 8.209, 10.46], [9.326, 10.276, 0.054], [0.605, 5.044, 10.193], [6.808, 0.389, 1.289], [1.036, 4.727, 2.842], [2.189, 1.568, 3.208], [3.103, 3.31, 0.632], [1.141, 9.996, 5.318], [2.114, 7.786, 7.051], [5.189, 4.586, 9.08], [0.149, 7.156, 4.629], [1.705, 0.349, 0.802], [4.116, 9.465, 1.343], [9.636, 8.196, 7.784], [7.01, 5.822, 6.668]], "O": [[9.735, 7.819, 3.059], [8.496, 9.675, 7.444], [6.519, 1.294, 3.122], [1.439, 3.29, 3.952], [0.461, 3.988, 1.177], [5.503, 4.745, 7.191], [10.121, 10.221, 4.371], [7.298, 9.194, 4.414], [1.806, 8.269, 5.121], [1.609, 6.602, 0.103], [10.228, 4.19, 8.804], [5.995, 1.866, 0.413], [4.464, 2.89, 8.86], [8.364, 3.188, 4.45], [1.861, 9.666, 9.946], [9.838, 8.769, 9.575], [9.68, 5.152, 3.166], [5.871, 0.473, 8.068], [2.253, 4.128, 9.699], [2.59, 3.462, 6.85], [0.625, 6.969, 7.928], [4.019, 4.819, 4.524], [4.16, 6.199, 9.239], [7.642, 0.871, 5.641], [4.983, 10.212, 5.302], [7.23, 6.51, 1.781], [7.6, 10.462, 10.056], [8.328, 4.395, 6.652], [2.862, 4.953, 1.841], [2.803, 1.641, 10.426], [7.45, 5.943, 4.841], [1.132, 1.763, 8.394], [2.008, 1.024, 5.004], [1.036, 9.568, 7.152], [0.692, 1.388, 2.057], [4.745, 7.341, 3.881], [1.527, 6.344, 3.587], [6.08, 7.427, 6.924], [3.748, 8.696, 7.683], [4.593, 10.02, 10.231], [8.395, 1.886, 8.072], [2.781, 10.386, 2.243], [10.271, 2.548, 6.519], [9.42, 6.174, 0.184], [6.106, 4.055, 2.68], [3.567, 2.469, 2.352], [8.215, 2.99, 1.593], [6.996, 4.684, 9.794], [3.034, 6.36, 6.282], [9.642, 8.071, 5.877], [5.868, 9.525, 1.987], [6.606, 7.496, 9.707], [4.099, 7.59, 1.092], [8.61, 10.512, 1.831], [3.33, 0.899, 7.832], [10.382, 5.496, 5.6], [4.722, 4.402, 0.453], [0.267, 9.461, 1.265], [9.983, 1.481, 10.229], [8.536, 6.525, 8.062]], "Zn": [[6.226, 6.189, 3.388], [6.128, 7.883, 0.972], [5.734, 8.28, 5.221]]}}, "structure_relaxed_by_dft": {"cubic_cell_side_angstrom": 10.51, "positions_angstrom": {"Al": [[7.317, 2.825, 3.093], [7.871, 6.266, 9.729], [2.703, 2.675, 8.433], [10.007, 2.35, 8.434], [7.512, 0.342, 8.283], [9.736, 9.53, 2.721], [3.429, 6.059, 0.414], [8.82, 4.865, 4.813], [6.385, 0.195, 4.386]], "Ga": [[8.322, 2.471, 6.201], [4.213, 4.008, 2.906], [6.473, 3.61, 0.676], [3.854, 4.708, 6.313], [1.815, 0.03, 8.36], [3.127, 6.7, 4.38], [5.066, 7.924, 8.729], [4.752, 1.042, 9.49], [8.577, 9.644, 5.523], [9.884, 5.353, 7.384], [1.289, 2.697, 5.661], [9.011, 6.386, 2.014], [9.905, 2.42, 1.215], [4.453, 10.321, 6.888], [0.754, 8.09, 10.394], [9.257, 10.201, 0.036], [0.631, 4.987, 10.138], [6.769, 0.43, 1.27], [1.044, 4.684, 2.818], [2.221, 1.507, 3.192], [3.153, 3.22, 0.6], [1.1, 9.944, 5.304], [2.1, 7.732, 7.033], [5.157, 4.646, 9.003], [0.151, 7.111, 4.591], [1.682, 0.275, 0.794], [4.086, 9.314, 1.288], [9.606, 8.189, 7.723], [6.978, 5.934, 6.715]], "O": [[9.675, 7.798, 3.054], [8.462, 9.666, 7.398], [6.485, 1.317, 3.068], [1.473, 3.246, 3.913], [0.424, 3.951, 1.171], [5.5, 4.787, 7.133], [10.051, 10.221, 4.332], [7.232, 9.145, 4.373], [1.793, 8.234, 5.094], [1.636, 6.521, 0.137], [10.17, 4.146, 8.77], [5.874, 1.831, 0.357], [4.46, 2.91, 8.786], [8.318, 3.202, 4.418], [1.872, 9.537, 9.882], [9.759, 8.704, 9.528], [9.642, 5.125, 3.186], [5.815, 0.413, 7.971], [2.254, 4.044, 9.644], [2.583, 3.45, 6.781], [0.623, 6.928, 7.938], [4.059, 4.823, 4.485], [4.159, 6.289, 9.231], [7.531, 0.89, 5.591], [4.876, 10.209, 5.154], [7.207, 6.408, 1.824], [7.525, 10.433, 9.996], [8.278, 4.396, 6.623], [2.836, 4.848, 1.829], [2.898, 1.507, 10.368], [7.427, 6.005, 4.878], [1.147, 1.757, 8.358], [2.03, 0.994, 5.002], [0.932, 9.528, 7.13], [0.714, 1.356, 2.04], [4.748, 7.358, 3.91], [1.532, 6.321, 3.529], [6.029, 7.548, 7.053], [3.633, 8.73, 7.58], [4.616, 9.674, 10.006], [8.32, 1.897, 8.047], [2.789, 10.265, 2.215], [10.2, 2.485, 6.483], [9.414, 6.182, 0.184], [6.078, 4.036, 2.637], [3.615, 2.383, 2.336], [8.15, 2.933, 1.53], [6.975, 4.697, 9.727], [2.982, 6.314, 6.237], [9.578, 8.039, 5.825], [5.809, 9.527, 1.973], [6.639, 7.526, 9.774], [4.117, 7.456, 1.215], [8.569, 10.481, 1.819], [3.328, 0.916, 7.813], [10.359, 5.464, 5.589], [4.689, 4.418, 0.427], [0.271, 9.374, 1.259], [9.953, 1.434, 10.149], [8.476, 6.524, 8.025]], "Zn": [[6.175, 6.138, 3.434], [6.169, 7.832, 1.104], [5.706, 8.247, 5.295]]}}, "run_times": ["melt and quench on the learned potential PET-MAD-S 1.6 (with VASP's single points, to correct its pressure), 6 runs (96 to 101 atoms): 1,520 to 3,825 s each on 16 vCPUs (AMD EPYC, Intel Xeon).", "r²SCAN+rVV10 relaxation in VASP, 6 runs (96 to 101 atoms): 496 to 861 s each on 16 vCPUs (AMD EPYC, Intel Xeon).", "r²SCAN response to a field in VASP, 4 runs (96 to 101 atoms): 886 to 2,321 s each on 16 vCPUs (AMD EPYC, Intel Xeon).", "r²SCAN+rVV10 force constants in VASP, 4 runs (96 to 101 atoms): 1,002 to 1,422 s each on 16 vCPUs (AMD EPYC).", "r²SCAN+rVV10 elastic constants in VASP, 6 runs (96 to 101 atoms): 1,277 to 2,505 s each on 16 vCPUs (AMD EPYC, Intel Xeon).", "HSE06 levels in VASP, 4 runs (96 to 101 atoms): 248 to 418 s each on 16 vCPUs (AMD EPYC, Intel Xeon).", "r²SCAN optical spectrum in VASP, 4 runs (96 to 101 atoms): 1,178 to 2,036 s each on 16 vCPUs (AMD EPYC, Intel Xeon)."]}